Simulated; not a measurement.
{"formula": "C12H12O4", "space_group": "C2/m", "property": "orbital make-up of the electronic states", "method": {"name": "r²SCAN+rVV10, with Löwdin's projections of the states", "program": "our DFT code", "known_error": "In our tests on 61 crystals, our DFT code and VASP agreed within 0.05 eV on a centre and 1 point on a share nine times in ten, but another choice of orbitals often changes a share by 10 to 60% of itself, and typically moves a centre by 0.1 eV, or by 0.3 for an early metal's d and 0.7 for a metal's p."}, "notes": ["Our DFT code projects the states on free atoms' orbitals, made orthogonal by Löwdin's method, and our own script averages over energy, so counts and shares are approximate.", "A shell's centre is the mean energy of the middle 80% of its filled states, over all its element's atoms, and its marks are the means around their 10% and 90% points. Its count includes its share of the bonds, so a formally empty shell has one too.", "What a shell has below the lowest energy that is counted, as in the 2s bands of N, O and F, is left out, so its count can be short.", "Energies are from the valence-band top, and states are counted down to −12 eV. A shell may have gaps between its marks, so its centre is a mean and needn't be a level. Weight in a distant band can pull a mark far out, and the centre too.", "The shares of the highest filled and the lowest empty state are means over any states that are degenerate with them. Those within 0.3 eV can differ, since a flatter band nearby can outweigh that state.", "The rest of the states lies in shells that aren't named, such as most elements' outer s, or in no orbital, as between the atoms.", "The remaining notes are on the crystal's structure and ground state.", "In a crystal of molecules, the gap in r²SCAN+rVV10 was typically 35 to 45% narrower than by G₀W₀ in our tests."], "structure": {"cell": {"a": 13.571, "b": 6.129, "c": 5.785, "beta": 92.11}, "sites": [["C", "4i", 0.05, 0, 0.2099], ["C", "4i", 0.0985, 0, 0.9697], ["C", "4i", 0.2044, 0, 0.9219], ["C", "4i", 0.3172, 0, 0.6235], ["C", "8j", 0.0239, 0.18, 0.8792], ["H", "4i", 0.0904, 0, 0.3759], ["H", "4i", 0.3127, 0, 0.4358], ["H", "8j", 0.0466, 0.3233, 0.7841], ["H", "8j", 0.1453, 0.3546, 0.3097], ["O", "4i", 0.2167, 0, 0.6932], ["O", "4i", 0.2724, 0, 0.0646]], "relaxed_in": "r²SCAN+rVV10", "starting_structure": "a measured one from the Crystallography Open Database"}, "values": {"filled_shells": {"C 2p": {"electrons_per_atom": 2.6, "centre_eV": -4.05, "lower_mark_eV": -8.1, "upper_mark_eV": -0.6}, "H 1s": {"electrons_per_atom": 0.7, "centre_eV": -5.26, "lower_mark_eV": -8.9, "upper_mark_eV": -1.2}, "O 2p": {"electrons_per_atom": 4.4, "centre_eV": -3.36, "lower_mark_eV": -7.0, "upper_mark_eV": -0.5}}, "shares_within_0.3_eV_of_the_valence_band_top_percent": {"C 2p": 47, "O 2p": 43, "H 1s": 5, "the rest": 5}, "shares_within_0.3_eV_of_the_conduction_band_bottom_percent": {"C 2p": 60, "O 2p": 26, "H 1s": 1, "the rest": 13}, "shares_of_the_highest_filled_state_percent": {"O 2p": 52, "C 2p": 40, "H 1s": 3, "the rest": 5}, "shares_of_the_lowest_empty_state_percent": {"C 2p": 59, "O 2p": 23, "H 1s": 2, "the rest": 16}}, "ground_state": {"method": "r²SCAN+rVV10", "program": "our DFT code", "energy_above_hull_meV_per_atom": 392, "magnetic_order": "none"}, "notes_on_the_results": {"notes": ["The remaining notes are on the crystal's structure and ground state.", "Its volume ends 7% smaller than in the measured structure from which it began. The calculation leaves out thermal and zero-point expansion."]}, "run_times": {"this_property": ["Our DFT code, r²SCAN+rVV10 single point with density of states (28 atoms, 5×5×5 k-mesh, 10×10×10 k-mesh for the density of states): 32 s on 16 vCPUs (AMD EPYC)."]}}